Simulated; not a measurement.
{"formula": "SrTaF6", "space_group": "R-3m", "property": "band gap", "method": {"name": "HSE06, without phonons or spin–orbit coupling", "program": "dft", "known_error": "In our one test on a magnet of a 4d or 5d metal HSE06's gap was about 2 eV wider than the measured one, and in 44 magnetic insulators of 3d metals it missed by 0.7 eV on average."}, "notes": ["Whether the gap is direct is judged in the zone of the magnetic cell, which is twice as large as the crystal's primitive cell and folds its bands.", "Spin–orbit coupling, which is left out, may change this gap.", "An atomic sphere holds only a third to three quarters of a 4d or 5d ion's spin.", "The remaining notes are on the crystal's structure and ground state.", "The magnetic orders were compared without spin–orbit coupling, which is strong on Ta, and can change which is lowest.", "r²SCAN can choose the wrong magnetic order, or give one to a crystal that really has none."], "caution": "The crystal's structure or ground state is in some doubt; see the notes after the results.", "structure": {"cell": {"a": 6.412, "c": 14.195}, "sites": [["Sr", "3a", 0, 0, 0], ["Ta", "3b", 0, 0, 0.5], ["F", "18h", 0.1536, 0.8464, 0.5711]], "relaxed_in": "r²SCAN", "starting_structure": "a guess, made by putting other elements into a known structure and scaling its cell"}, "values": {"band_gap_eV": 2.3, "gap_type": "indirect", "least_direct_gap_eV": 2.39, "band_gap_with_spin_orbit_eV": null, "sizes_of_the_largest_moments_within_atomic_spheres_μB": {"Ta": 0.41}}, "ground_state": {"method": "r²SCAN", "program": "dft", "energy_above_hull_meV_per_atom": 143, "band_gap_eV": 1.03, "band_gap_with_spin_orbit_eV": 0.93, "magnetic_order": "antiferromagnetic", "kind_of_order_is_decided_in_this_method": false}, "notes_on_the_results": {"notes": ["HSE06 with spin–orbit coupling isn't set up here for magnets. The change that the coupling makes in r²SCAN would leave a gap of 2.20 eV, but what it does to this partly filled shell there needn't hold in HSE06.", "The remaining notes are on the crystal's structure and ground state.", "The crystal's relaxation began in space group Fm-3m with 8 atoms in the primitive cell, and didn't keep that symmetry.", "The magnetic order is undecided, since the lowest states are too close to rank with confidence.", "The gap depends on the order: in r²SCAN and on the same k-points, another state, with a net moment of 1.0 μB per formula unit, has a gap that is 0.08 eV narrower."]}, "run_times": {"this_property": ["HSE06 single point with band energies (16 atoms, 24 k-points, bands at 4 k-points, spin-polarised): 46 s on 16 vCPUs (AMD EPYC)."]}}